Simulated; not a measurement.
{"formula": "EuHfO3Cl", "space_group": "C2/m", "property": "relaxed structure and formation energy", "method": {"name": "r²SCAN", "program": "our DFT code", "known_error": "On oxides and halides in our tests, it missed measured formation enthalpies by 0.07 eV per atom and volumes by 1% on average. Its competing phases and elements may have used any of our builds. Put on one zero, their energies agreed within 0.13 meV per atom in nine of ten, but about one magnetic run in fifty ended in another state."}, "notes": ["A learned potential took the relaxation's first steps, and DFT finished it. No distortion of lower symmetry was looked for, except any that an order of spins or orbitals brings, so the crystal may be unstable against one.", "The values with spin–orbit coupling rest on a further run, with no atom moved and the spins started along c. All the others leave it out. In our tests on six compounds, our DFT code and VASP differed by 0.01 eV per atom on average in the coupling's effect on the formation energy.", "The hull is built from a list of measured and predicted phases of these elements, in the same method. Most of those were relaxed by a learned potential and then loosely by DFT, which in a few left the potential's cell as it was.", "In our tests the cohesive energies of 22 transition metals missed by 0.4 eV per atom on average, and a compound carries its elements' errors in proportion.", "A label such as O1 counts that element's sites, in the structure's order.", "Our list of phases has no other structure of this formula, so none was compared.", "r²SCAN puts Eu's filled 4f levels too high, which narrows the gap of a compound of divalent Eu or closes it, and its volume can be 5% too small. It also binds trivalent Eu too weakly, by about 0.6 eV for each Eu atom beyond its usual error, in our test against measurement.", "Beside the open 4f shell of trivalent Ce, Eu or Yb, the gap in r²SCAN usually opens at the 4f levels, and was 4 to 8 times too narrow in our tests on five oxides.", "r²SCAN can choose the wrong magnetic order, or give one to a crystal that really has none."], "caution": "Some of these results are doubtful; see the notes after them.", "values": {"formation_energy_eV_per_atom": -3.318, "energy_above_hull_meV_per_atom": 30, "cohesive_energy_eV_per_atom": 6.38, "band_gap_eV": 0.41, "gap_is_direct": false, "least_direct_gap_eV": 0.43, "density_g_per_cm3": 6.81, "volume_Å3_per_atom": 16.81, "magnetic_order": "ferromagnetic", "kind_of_order_is_decided_in_this_method": false, "net_moment_μB_per_formula_unit": 6.0, "formation_energy_with_spin_orbit_eV_per_atom": -3.328, "band_gap_with_spin_orbit_eV": 0.38, "dimensions_of_bonding": 3, "is_polar": false, "nearest_neighbours_Å": {"Hf–O": 1.99, "Eu–O": 2.24, "Eu–Cl": 2.88}, "neighbours": {"Eu": "4 O (2 at 2.24, 1 at 2.25 and 1 at 2.61 Å) and 4 Cl (1 at 2.88, 2 at 2.98 and 1 at 3.34 Å) [distorted EuO₄Cl₄ triangular dodecahedron]", "Hf": "6 O at 1.99 to 2.23 Å [HfO₆ octahedron, uneven bonds, angles 77 to 105°]", "O1": "3 Hf (2 at 2.08 and 1 at 2.23 Å) and 1 Eu at 2.61 Å", "O2": "1 Hf at 2.02 Å and 2 Eu at 2.24 Å", "O3": "2 Hf at 1.99 and 2.15 Å and 1 Eu at 2.25 Å", "Cl": "4 Eu (1 at 2.88, 2 at 2.98 and 1 at 3.34 Å)"}, "shortest_distances_of_other_pairs_Å": {"Hf–Hf": 3.22, "Eu–Hf": 3.52}, "lowest_mixture_of_other_formulas": [{"formula": "HfO2", "space_group": "P2_1/c", "share_of_atoms": 0.5, "formation_energy_eV_per_atom": -3.802, "structure_is_from": "the Materials Project"}, {"formula": "EuOCl", "space_group": "P4/nmm", "share_of_atoms": 0.5, "formation_energy_eV_per_atom": -2.894, "structure_is_from": "the Materials Project"}], "energy_above_that_mixture_meV_per_atom": 30}, "structure": {"cell": {"a": 10.429, "b": 4.001, "c": 10.18, "beta": 108.22}, "sites": [["Eu", "4i", 0.2233, 0, 0.1965], ["Hf", "4i", 0.3833, 0, 0.5729], ["O", "4i", 0.1718, 0, 0.4313], ["O", "4i", 0.3483, 0, 0.7574], ["O", "4i", 0.4161, 0, 0.3749], ["Cl", "4i", 0.1134, 0, 0.8997]], "relaxed_in": "r²SCAN", "before_relaxation": {"source": "a calculated one, made by putting other elements into a structure from the Materials Project or the Crystallography Open Database and relaxing it with the learned potential PET-OMat", "space_group": "C2/m", "cell": {"a": 10.461, "b": 4.025, "c": 10.392, "beta": 107.36}, "sites": [["Eu", "4i", 0.2273, 0, 0.1972], ["Hf", "4i", 0.3813, 0, 0.5693], ["O", "4i", 0.1711, 0, 0.4343], ["O", "4i", 0.3442, 0, 0.7523], ["O", "4i", 0.4186, 0, 0.3778], ["Cl", "4i", 0.1148, 0, 0.9042]]}}, "notes_on_the_results": {"notes": ["Through its 4 O and 4 Cl, Eu shares edges with 5 Eu and 3 Hf, and corners with 4 Eu and 1 Hf. Through its 6 O, Hf shares edges with 3 Eu and 3 Hf, and corners with 1 Eu and 2 Hf (Hf–O–Hf 149°).", "The formation energy is relative to distorted bcc Eu (antiferromagnetic in r²SCAN), hcp Hf, O₂ molecules and Cl₂ molecules.", "Its Eu has a moment of about 6 μB, which marks it as trivalent, or nearly so. The real trivalent ion has no moment in its ground state, since its orbital moment, which is left out here, cancels its spin. r²SCAN also puts its one empty majority-spin 4f level at or just above the Fermi level, which closes any real gap or makes it far too narrow.", "The magnetic order is undecided, since the lowest states are too close to rank with confidence.", "The gap depends on the order: in r²SCAN and on the same k-points, another state, with opposed spins and no net moment, has a gap that is 0.08 eV wider.", "The band gap is indirect, from a point near k = (0.01, 0.15, 0.46) to Γ. Both edges of the gap belong to the majority spin. The least direct gap within one spin lies at Γ. Here k is in the reciprocal axes of the conventional cell."]}, "run_times": {"relaxation_and_ground_state": ["Our DFT code, r²SCAN single point, 7 runs (12 atoms, spin-polarised): from 16 s to 29 s (both of those: 72 k-points, light settings) on 4 vCPUs (Intel Xeon), summing to 2.3 min.", "Our DFT code, r²SCAN single point, 14 runs (spin-polarised): from 13 s (24 atoms, 36 k-points, light settings) to 47 s (12 atoms, 240 k-points) on 16 vCPUs, summing to 4.9 min.", "Our DFT code, r²SCAN relaxation (12 atoms, 96 k-points, spin-polarised, 7 steps): 33 s on 16 vCPUs (Intel Xeon).", "Our DFT code, r²SCAN single point with band energies, 3 runs (12 atoms, 200 k-points, spin-polarised): from 16 s (bands at 15 k-points) to 35 s (bands at 220 k-points) on 16 vCPUs (Intel Xeon), summing to 79 s.", "Our DFT code, r²SCAN single point with band energies (12 atoms, 72 k-points, bands at 14 k-points, spin-polarised): 22 s on 4 vCPUs (Intel Xeon).", "Our DFT code, r²SCAN+SOC single point with band energies (12 atoms, 72 k-points, bands at 14 k-points): 30 s on 16 vCPUs (Intel Xeon).", "Together these used 2.1 vCPU-hours."]}}